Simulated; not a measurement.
{"formula": "KCuCrF6", "space_group": "P2_1/c", "property": "infrared spectrum", "method": {"name": "r²SCAN+U (U = 1 eV on Cr), from the harmonic vibrations at Γ and the Born charges, with those charges from Berry phases, and with the electronic permittivity in HSE06", "program": "dft", "known_error": "In our tests of r²SCAN on 200 measured infrared and Raman lines of 41 crystals, half of the frequencies were within 1.6% and nine in ten within 7%, soft ones worst, but no intensity was compared with a measurement; none of those tests was on a magnet."}, "notes": ["In our tests HSE06's electronic permittivity was 5% below the measured one in MnO, and 7 to 25% below PBEsol+U's in four oxides.", "By symmetry, the optical modes are 24Ag + 24Bg, seen in Raman spectra alone; and 29Au + 28Bu, seen in infrared spectra alone.", "Only a few kinds of bond are examined in naming a mode's motion, so it may also stretch others.", "The magnetic order has less symmetry than the atoms, and the modes are averaged over its domains, so any splitting that it causes is left out.", "The lines are at their harmonic, transverse frequencies. Stability away from Γ wasn't calculated. Intensities are areas, averaged over directions and for a mole of the formula as it's written. A relative one has the largest as 100, and is null where symmetry forbids the line. Brackets give the direction of the field that is absorbed. Only the main shares of the kinetic energy are given.", "The remaining notes are on the crystal's structure and ground state.", "r²SCAN+U can choose the wrong magnetic order, or give one to a crystal that really has none."], "caution": "The crystal's structure or ground state is in some doubt; see the notes after the results.", "structure": {"cell": {"a": 7.285, "b": 9.916, "c": 6.717, "beta": 93.4}, "sites": [["K", "4e", 0.2424, 0.1139, 0.4987], ["Cu", "4e", 0.2525, 0.7349, 0.8227], ["Cr", "2a", 0, 0, 0], ["Cr", "2b", 0.5, 0, 0], ["F", "4e", 0.0254, 0.1683, 0.1312], ["F", "4e", 0.0745, 0.5869, 0.7448], ["F", "4e", 0.2456, 0.0188, 0.9127], ["F", "4e", 0.2442, 0.6676, 0.083], ["F", "4e", 0.4432, 0.5583, 0.7572], ["F", "4e", 0.4916, 0.6816, 0.4047]], "relaxed_in": "r²SCAN+U (U = 1 eV on Cr)", "starting_structure": "a measured one from the Crystallography Open Database"}, "values": {"infrared_active_lines": 57, "strongest_line_cm-1": 523, "its_intensity_km_per_mol": 446, "total_intensity_km_per_mol": 2272, "highest_polar_longitudinal_frequency_cm-1": 643, "lines": [{"frequency_cm-1": 54, "symmetry": "Au (∥ b)", "relative_intensity": 2, "raman_active": false, "kinetic_energy": "F 40%, K 29%, Cr 25%"}, {"frequency_cm-1": 68, "symmetry": "Bg", "relative_intensity": null, "raman_active": true, "kinetic_energy": "F 66%, K 23%"}, {"frequency_cm-1": 72, "symmetry": "Au (∥ b)", "relative_intensity": 0, "raman_active": false, "kinetic_energy": "K 64%, F 22%"}, {"frequency_cm-1": 73, "symmetry": "Bu (⊥ b)", "relative_intensity": 7, "raman_active": false, "kinetic_energy": "K 81%"}, {"frequency_cm-1": 74, "symmetry": "Ag", "relative_intensity": null, "raman_active": true, "kinetic_energy": "F 46%, Cu 44%"}, {"frequency_cm-1": 75, "symmetry": "Au (∥ b)", "relative_intensity": 1, "raman_active": false, "kinetic_energy": "F 44%, K 31%, Cr 24%"}, {"frequency_cm-1": 75, "symmetry": "Ag", "relative_intensity": null, "raman_active": true, "kinetic_energy": "K 82%"}, {"frequency_cm-1": 81, "symmetry": "Bg", "relative_intensity": null, "raman_active": true, "kinetic_energy": "K 47%, F 41%"}, {"frequency_cm-1": 87, "symmetry": "Bg", "relative_intensity": null, "raman_active": true, "kinetic_energy": "K 69%, Cu 24%"}, {"frequency_cm-1": 90, "symmetry": "Ag", "relative_intensity": null, "raman_active": true, "kinetic_energy": "K 45%, Cu 32%, F 22%"}, {"frequency_cm-1": 90, "symmetry": "Bu (⊥ b)", "relative_intensity": 10, "raman_active": false, "kinetic_energy": "K 59%, Cu 25%"}, {"frequency_cm-1": 95, "symmetry": "Ag", "relative_intensity": null, "raman_active": true, "kinetic_energy": "F 86%"}, {"frequency_cm-1": 98, "symmetry": "Au (∥ b)", "relative_intensity": 13, "raman_active": false, "kinetic_energy": "K 61%, F 28%"}, {"frequency_cm-1": 101, "symmetry": "Au (∥ b)", "relative_intensity": 4, "raman_active": false, "kinetic_energy": "F 44%, Cu 30%"}, {"frequency_cm-1": 101, "symmetry": "Bg", "relative_intensity": null, "raman_active": true, "kinetic_energy": "F 66%, K 25%"}, {"frequency_cm-1": 102, "symmetry": "Bu (⊥ b)", "relative_intensity": 3, "raman_active": false, "kinetic_energy": "K 55%, Cu 28%"}, {"frequency_cm-1": 105, "symmetry": "Ag", "relative_intensity": null, "raman_active": true, "kinetic_energy": "F 49%, K 37%"}, {"frequency_cm-1": 110, "symmetry": "Bg", "relative_intensity": null, "raman_active": true, "kinetic_energy": "K 73%, F 23%"}, {"frequency_cm-1": 111, "symmetry": "Au (∥ b)", "relative_intensity": 0, "raman_active": false, "kinetic_energy": "F 50%, K 30%"}, {"frequency_cm-1": 114, "symmetry": "Bu (⊥ b)", "relative_intensity": 6, "raman_active": false, "kinetic_energy": "K 44%, F 28%"}, {"frequency_cm-1": 115, "symmetry": "Ag", "relative_intensity": null, "raman_active": true, "kinetic_energy": "K 72%, F 25%"}, {"frequency_cm-1": 119, "symmetry": "Ag", "relative_intensity": null, "raman_active": true, "kinetic_energy": "F 45%, K 38%, Cu 17%"}, {"frequency_cm-1": 119, "symmetry": "Au (∥ b)", "relative_intensity": 1, "raman_active": false, "kinetic_energy": "F 62%, Cr 17%"}, {"frequency_cm-1": 120, "symmetry": "Bu (⊥ b)", "relative_intensity": 1, "raman_active": false, "kinetic_energy": "F 59%, Cr 26%"}, {"frequency_cm-1": 125, "symmetry": "Bu (⊥ b)", "relative_intensity": 1, "raman_active": false, "kinetic_energy": "F 54%, Cr 34%"}, {"frequency_cm-1": 125, "symmetry": "Au (∥ b)", "relative_intensity": 0, "raman_active": false, "kinetic_energy": "F 39%, K 33%, Cr 17%"}, {"frequency_cm-1": 127, "symmetry": "Bg", "relative_intensity": null, "raman_active": true, "kinetic_energy": "K 38%, F 32%, Cu 31%"}, {"frequency_cm-1": 132, "symmetry": "Ag", "relative_intensity": null, "raman_active": true, "kinetic_energy": "Cu 51%, F 43%"}, {"frequency_cm-1": 138, "symmetry": "Au (∥ b)", "relative_intensity": 0, "raman_active": false, "kinetic_energy": "Cu 52%, F 38%"}, {"frequency_cm-1": 138, "symmetry": "Bg", "relative_intensity": null, "raman_active": true, "kinetic_energy": "F 67%, Cu 25%"}, {"frequency_cm-1": 139, "symmetry": "Bu (⊥ b)", "relative_intensity": 0, "raman_active": false, "kinetic_energy": "Cu 48%, F 34%"}, {"frequency_cm-1": 141, "symmetry": "Bg", "relative_intensity": null, "raman_active": true, "kinetic_energy": "F 73%"}, {"frequency_cm-1": 152, "symmetry": "Bu (⊥ b)", "relative_intensity": 10, "raman_active": false, "kinetic_energy": "F 42%, Cu 31%, Cr 19%"}, {"frequency_cm-1": 154, "symmetry": "Au (∥ b)", "relative_intensity": 0, "raman_active": false, "kinetic_energy": "F 79%, Cr 15%"}, {"frequency_cm-1": 166, "symmetry": "Ag", "relative_intensity": null, "raman_active": true, "kinetic_energy": "F 62%, Cu 35%"}, {"frequency_cm-1": 169, "symmetry": "Bg", "relative_intensity": null, "raman_active": true, "kinetic_energy": "F 96%"}, {"frequency_cm-1": 176, "symmetry": "Ag", "relative_intensity": null, "raman_active": true, "kinetic_energy": "F 98%"}, {"frequency_cm-1": 184, "symmetry": "Bu (⊥ b)", "relative_intensity": 0, "raman_active": false, "kinetic_energy": "F 88%"}, {"frequency_cm-1": 185, "symmetry": "Bg", "relative_intensity": null, "raman_active": true, "kinetic_energy": "F 96%"}, {"frequency_cm-1": 189, "symmetry": "Au (∥ b)", "relative_intensity": 13, "raman_active": false, "kinetic_energy": "F 59%, Cu 33%"}, {"frequency_cm-1": 200, "symmetry": "Ag", "relative_intensity": null, "raman_active": true, "kinetic_energy": "F 97%"}, {"frequency_cm-1": 202, "symmetry": "Bu (⊥ b)", "relative_intensity": 2, "raman_active": false, "kinetic_energy": "F 87%"}, {"frequency_cm-1": 207, "symmetry": "Bu (⊥ b)", "relative_intensity": 2, "raman_active": false, "kinetic_energy": "F 85%"}, {"frequency_cm-1": 207, "symmetry": "Bg", "relative_intensity": null, "raman_active": true, "kinetic_energy": "F 61%, Cu 38%"}, {"frequency_cm-1": 211, "symmetry": "Au (∥ b)", "relative_intensity": 0, "raman_active": false, "kinetic_energy": "F 72%, Cu 19%"}, {"frequency_cm-1": 217, "symmetry": "Bg", "relative_intensity": null, "raman_active": true, "kinetic_energy": "F 97%"}, {"frequency_cm-1": 217, "symmetry": "Au (∥ b)", "relative_intensity": 2, "raman_active": false, "kinetic_energy": "F 88%"}, {"frequency_cm-1": 224, "symmetry": "Bu (⊥ b)", "relative_intensity": 12, "raman_active": false, "kinetic_energy": "F 82%"}, {"frequency_cm-1": 229, "symmetry": "Ag", "relative_intensity": null, "raman_active": true, "kinetic_energy": "F 99%"}, {"frequency_cm-1": 230, "symmetry": "Bu (⊥ b)", "relative_intensity": 1, "raman_active": false, "kinetic_energy": "F 74%, Cu 16%"}, {"frequency_cm-1": 237, "symmetry": "Au (∥ b)", "relative_intensity": 0, "raman_active": false, "kinetic_energy": "F 84%"}, {"frequency_cm-1": 246, "symmetry": "Ag", "relative_intensity": null, "raman_active": true, "kinetic_energy": "F 97%"}, {"frequency_cm-1": 247, "symmetry": "Bg", "relative_intensity": null, "raman_active": true, "kinetic_energy": "F 61%, Cu 39%"}, {"frequency_cm-1": 249, "symmetry": "Bu (⊥ b)", "relative_intensity": 0, "raman_active": false, "kinetic_energy": "F 79%, Cr 20%"}, {"frequency_cm-1": 249, "symmetry": "Ag", "relative_intensity": null, "raman_active": true, "kinetic_energy": "F 84%"}, {"frequency_cm-1": 253, "symmetry": "Bu (⊥ b)", "relative_intensity": 2, "raman_active": false, "kinetic_energy": "F 83%"}, {"frequency_cm-1": 256, "symmetry": "Au (∥ b)", "relative_intensity": 2, "raman_active": false, "kinetic_energy": "F 84%"}, {"frequency_cm-1": 262, "symmetry": "Au (∥ b)", "relative_intensity": 0, "raman_active": false, "kinetic_energy": "F 81%, Cr 19%"}, {"frequency_cm-1": 267, "symmetry": "Bu (⊥ b)", "relative_intensity": 0, "raman_active": false, "kinetic_energy": "F 84%"}, {"frequency_cm-1": 275, "symmetry": "Ag", "relative_intensity": null, "raman_active": true, "kinetic_energy": "F 90%"}, {"frequency_cm-1": 276, "symmetry": "Bg", "relative_intensity": null, "raman_active": true, "kinetic_energy": "F 96%"}, {"frequency_cm-1": 281, "symmetry": "Bg", "relative_intensity": null, "raman_active": true, "kinetic_energy": "F 99%"}, {"frequency_cm-1": 281, "symmetry": "Bu (⊥ b)", "relative_intensity": 0, "raman_active": false, "kinetic_energy": "F 98%"}, {"frequency_cm-1": 282, "symmetry": "Au (∥ b)", "relative_intensity": 1, "raman_active": false, "kinetic_energy": "F 86%"}, {"frequency_cm-1": 294, "symmetry": "Au (∥ b)", "relative_intensity": 0, "raman_active": false, "kinetic_energy": "F 73%, Cr 26%"}, {"frequency_cm-1": 295, "symmetry": "Bu (⊥ b)", "relative_intensity": 1, "raman_active": false, "kinetic_energy": "F 65%, Cr 33%"}, {"frequency_cm-1": 297, "symmetry": "Bu (⊥ b)", "relative_intensity": 11, "raman_active": false, "kinetic_energy": "F 78%, Cr 21%"}, {"frequency_cm-1": 299, "symmetry": "Ag", "relative_intensity": null, "raman_active": true, "kinetic_energy": "F 95%"}, {"frequency_cm-1": 300, "symmetry": "Au (∥ b)", "relative_intensity": 0, "raman_active": false, "kinetic_energy": "F 82%"}, {"frequency_cm-1": 314, "symmetry": "Bg", "relative_intensity": null, "raman_active": true, "kinetic_energy": "F 95%"}, {"frequency_cm-1": 325, "symmetry": "Bu (⊥ b)", "relative_intensity": 4, "raman_active": false, "kinetic_energy": "F 89%"}, {"frequency_cm-1": 327, "symmetry": "Bg", "relative_intensity": null, "raman_active": true, "kinetic_energy": "F 83%, Cu 17%"}, {"frequency_cm-1": 331, "symmetry": "Ag", "relative_intensity": null, "raman_active": true, "kinetic_energy": "F 86%"}, {"frequency_cm-1": 339, "symmetry": "Au (∥ b)", "relative_intensity": 2, "raman_active": false, "kinetic_energy": "F 80%, Cr 20%"}, {"frequency_cm-1": 342, "symmetry": "Ag", "relative_intensity": null, "raman_active": true, "kinetic_energy": "F 91%"}, {"frequency_cm-1": 363, "symmetry": "Au (∥ b)", "relative_intensity": 1, "raman_active": false, "kinetic_energy": "F 54%, Cu 25%, Cr 20%", "motion": "stretches Cu–F"}, {"frequency_cm-1": 383, "symmetry": "Bu (⊥ b)", "relative_intensity": 22, "raman_active": false, "kinetic_energy": "F 69%, Cu 19%", "motion": "stretches Cu–F"}, {"frequency_cm-1": 424, "symmetry": "Au (∥ b)", "relative_intensity": 15, "raman_active": false, "kinetic_energy": "Cu 51%, F 45%", "motion": "stretches Cu–F"}, {"frequency_cm-1": 428, "symmetry": "Bg", "relative_intensity": null, "raman_active": true, "kinetic_energy": "F 64%, Cu 36%", "motion": "stretches Cu–F"}, {"frequency_cm-1": 438, "symmetry": "Ag", "relative_intensity": null, "raman_active": true, "kinetic_energy": "F 100%", "motion": "stretches Cr–F"}, {"frequency_cm-1": 453, "symmetry": "Ag", "relative_intensity": null, "raman_active": true, "kinetic_energy": "F 97%", "motion": "stretches Cr–F"}, {"frequency_cm-1": 458, "symmetry": "Bg", "relative_intensity": null, "raman_active": true, "kinetic_energy": "F 85%", "motion": "stretches Cu–F and Cr–F"}, {"frequency_cm-1": 470, "symmetry": "Au (∥ b)", "relative_intensity": 0, "raman_active": false, "kinetic_energy": "Cr 58%, F 42%", "motion": "stretches Cr–F"}, {"frequency_cm-1": 473, "symmetry": "Bg", "relative_intensity": null, "raman_active": true, "kinetic_energy": "F 98%", "motion": "stretches Cr–F"}, {"frequency_cm-1": 478, "symmetry": "Bu (⊥ b)", "relative_intensity": 5, "raman_active": false, "kinetic_energy": "Cr 71%, F 29%", "motion": "stretches Cr–F"}, {"frequency_cm-1": 479, "symmetry": "Bg", "relative_intensity": null, "raman_active": true, "kinetic_energy": "F 100%", "motion": "stretches Cr–F"}, {"frequency_cm-1": 482, "symmetry": "Au (∥ b)", "relative_intensity": 4, "raman_active": false, "kinetic_energy": "F 59%, Cr 38%", "motion": "stretches Cr–F and Cu–F"}, {"frequency_cm-1": 499, "symmetry": "Ag", "relative_intensity": null, "raman_active": true, "kinetic_energy": "F 99%", "motion": "stretches Cr–F"}, {"frequency_cm-1": 510, "symmetry": "Bu (⊥ b)", "relative_intensity": 15, "raman_active": false, "kinetic_energy": "F 53%, Cr 47%", "motion": "stretches Cr–F"}, {"frequency_cm-1": 518, "symmetry": "Au (∥ b)", "relative_intensity": 61, "raman_active": false, "kinetic_energy": "F 59%, Cr 40%", "motion": "stretches Cr–F"}, {"frequency_cm-1": 518, "symmetry": "Au (∥ b)", "relative_intensity": 27, "raman_active": false, "kinetic_energy": "F 62%, Cr 38%", "motion": "stretches Cr–F"}, {"frequency_cm-1": 523, "symmetry": "Bu (⊥ b)", "relative_intensity": 100, "raman_active": false, "kinetic_energy": "F 55%, Cr 41%", "motion": "stretches Cr–F"}, {"frequency_cm-1": 527, "symmetry": "Bg", "relative_intensity": null, "raman_active": true, "kinetic_energy": "F 97%", "motion": "stretches Cr–F and Cu–F"}, {"frequency_cm-1": 535, "symmetry": "Ag", "relative_intensity": null, "raman_active": true, "kinetic_energy": "F 93%", "motion": "stretches Cu–F and Cr–F"}, {"frequency_cm-1": 548, "symmetry": "Bu (⊥ b)", "relative_intensity": 49, "raman_active": false, "kinetic_energy": "F 71%, Cr 16%", "motion": "stretches Cu–F"}, {"frequency_cm-1": 550, "symmetry": "Au (∥ b)", "relative_intensity": 11, "raman_active": false, "kinetic_energy": "F 56%, Cr 43%", "motion": "stretches Cr–F"}, {"frequency_cm-1": 551, "symmetry": "Bg", "relative_intensity": null, "raman_active": true, "kinetic_energy": "F 100%", "motion": "stretches Cu–F"}, {"frequency_cm-1": 553, "symmetry": "Au (∥ b)", "relative_intensity": 0, "raman_active": false, "kinetic_energy": "F 76%, Cr 24%", "motion": "stretches Cr–F"}, {"frequency_cm-1": 553, "symmetry": "Bu (⊥ b)", "relative_intensity": 70, "raman_active": false, "kinetic_energy": "F 76%, Cr 23%", "motion": "stretches Cr–F"}, {"frequency_cm-1": 555, "symmetry": "Ag", "relative_intensity": null, "raman_active": true, "kinetic_energy": "F 86%", "motion": "stretches Cu–F"}, {"frequency_cm-1": 559, "symmetry": "Bu (⊥ b)", "relative_intensity": 6, "raman_active": false, "kinetic_energy": "F 61%, Cr 34%", "motion": "stretches Cr–F"}, {"frequency_cm-1": 592, "symmetry": "Au (∥ b)", "relative_intensity": 1, "raman_active": false, "kinetic_energy": "F 70%, Cr 30%", "motion": "stretches Cr–F"}, {"frequency_cm-1": 603, "symmetry": "Bu (⊥ b)", "relative_intensity": 3, "raman_active": false, "kinetic_energy": "F 60%, Cr 40%", "motion": "stretches Cr–F"}, {"frequency_cm-1": 607, "symmetry": "Bg", "relative_intensity": null, "raman_active": true, "kinetic_energy": "F 100%", "motion": "stretches Cr–F"}, {"frequency_cm-1": 611, "symmetry": "Ag", "relative_intensity": null, "raman_active": true, "kinetic_energy": "F 99%", "motion": "stretches Cr–F"}]}, "ground_state": {"method": "r²SCAN+U", "program": "dft", "energy_above_hull_meV_per_atom": 0, "magnetic_order": "antiferromagnetic"}, "notes_on_the_results": {"notes": ["The Born charges, as means over directions and each element's atoms, are 1.23 for K, 2.20 for Cu, 3.10 for Cr and −1.09 for F. A line's dipole needn't follow from the mean Born charges, since their principal values run from −2.19 to −0.53 for F.", "The remaining notes are on the crystal's structure and ground state.", "In its magnetic order, a distortion shifts atoms by up to 0.02 Å, which is averaged out in the structure that is given.", "The crystal has moments on Cu, which has no U, and in our tests on such compounds the gap in r²SCAN+U was typically a third of HSE06's."]}, "run_times": {"this_property": ["r²SCAN+U finite-difference Γ-point phonons with their ground state (72 atoms, 36 k-points, spin-polarised): 3.5 h on 16 vCPUs (AMD EPYC).", "r²SCAN+U single point with Berry-phase polarisation, 109 runs (72 atoms, 4×4×4 k-mesh, spin-polarised): 2.2 to 16 min each on 16 vCPUs, summing to 8.2 h.", "HSE06 single point (72 atoms, 12 k-points, spin-polarised): 8.1 min on 16 vCPUs (Intel Xeon).", "HSE06 DFPT permittivity and Born charges with their ground state (72 atoms, 12 k-points, further k-points of its own for the field's response, spin-polarised): 20 min on 32 vCPUs (AMD EPYC).", "Together these used 200 vCPU-hours."]}}